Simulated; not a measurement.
{"formula": "Na2TlBO3", "space_group": "Pmmn", "property": "spin–orbit splittings at the band edges", "method": {"name": "r²SCAN with spin–orbit coupling", "program": "dft", "known_error": "In our tests on 11 semiconductors with no atom heavier than tellurium, r²SCAN's split-off energies were typically 5% under the measured ones (in Carrier and Wei, arXiv:cond-mat/0403409), while its gaps are usually too narrow, and its spin splittings have had only one test against measurement (Sakano et al., arXiv:1205.3005)."}, "notes": ["The bands, and so the gap, were made self-consistent with spin–orbit coupling, with no atom moved.", "The crystal has an inversion, which with time reversal keeps every level twofold, so no band's spins are split.", "Coordinates of k are in the reciprocal axes of the conventional cell.", "The remaining notes are on the crystal's structure and ground state.", "The gap in r²SCAN is typically 20 to 30% too narrow, by our tests.", "With spin–orbit coupling a gap in r²SCAN is usually too narrow, so it needn't be nearer the real one than the gap without."], "values": {"r²SCAN_gap_without_the_coupling_eV": 3.04, "r²SCAN_gap_with_the_coupling_eV": 2.83, "valence_top_at": "near k = (0.49, 0.5, 0.01)", "conduction_bottom_at": "near k = (0.49, 0.5, 0.01)", "valence_spin_splitting_meV": 0, "valence_spin_splitting_coefficient_α_eV_Å": 0, "conduction_spin_splitting_meV": 0, "conduction_spin_splitting_coefficient_α_eV_Å": 0}, "structure": {"origin_choice": 2, "cell": {"a": 5.596, "b": 6.061, "c": 5.589}, "sites": [["Na", "4e", 0.25, 0.5196, 0.1088], ["Tl", "2a", 0.25, 0.25, 0.5716], ["B", "2b", 0.25, 0.75, 0.6849], ["O", "2b", 0.25, 0.75, 0.4386], ["O", "4f", 0.5371, 0.25, 0.1856]], "relaxed_in": "r²SCAN", "starting_structure": "a calculated one, made by putting other elements into a structure from the Materials Project or the Crystallography Open Database and relaxing it with the learned potential PET-OMat"}, "ground_state": {"method": "r²SCAN", "program": "dft", "energy_above_hull_meV_per_atom": 15, "magnetic_order": "none"}, "notes_on_the_results": {"notes": ["Without the coupling, neither edge is a threefold level that lies clear of the other bands, so no split-off energy is given."]}, "run_times": {"this_property": ["r²SCAN+SOC single point with band energies (14 atoms, 54 k-points, with a search for the band edges over many further k-points): 17 s on 16 vCPUs (Intel Xeon)."]}}